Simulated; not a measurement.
{"formula": "C13H18ClNO", "space_group": "P-1", "property": "spin–orbit splittings at the band edges", "method": {"name": "r²SCAN with spin–orbit coupling", "program": "dft", "known_error": "In our tests on 11 semiconductors with no atom heavier than tellurium, r²SCAN's split-off energies were typically 5% under the measured ones (in Carrier and Wei, arXiv:cond-mat/0403409), while its gaps are usually too narrow, and its spin splittings have had only one test against measurement (Sakano et al., arXiv:1205.3005)."}, "notes": ["The bands, and so the gap, were made self-consistent with spin–orbit coupling, with no atom moved.", "The crystal has an inversion, which with time reversal keeps every level twofold, so no band's spins are split.", "Coordinates of k are in the reciprocal axes of the conventional cell.", "The remaining notes are on the crystal's structure and ground state.", "In a crystal of molecules, the gap in r²SCAN+rVV10 was typically 35 to 45% narrower than by G₀W₀ in our tests."], "structure": {"cell": {"a": 6.58, "b": 9.114, "c": 9.996, "alpha": 94.1, "beta": 97.48, "gamma": 93.25}, "sites": [["C", "2i", 0.0523, 0.0448, 0.2514], ["C", "2i", 0.0654, 0.3287, 0.9791], ["C", "2i", 0.109, 0.2808, 0.7356], ["C", "2i", 0.1274, 0.4159, 0.6796], ["C", "2i", 0.1733, 0.0014, 0.7388], ["C", "2i", 0.1971, 0.1543, 0.6853], ["C", "2i", 0.2387, 0.4315, 0.5724], ["C", "2i", 0.252, 0.8825, 0.6453], ["C", "2i", 0.2985, -0.0014, 0.8792], ["C", "2i", 0.2946, 0.3673, 0.0072], ["C", "2i", 0.3136, 0.1764, 0.58], ["C", "2i", 0.3343, 0.3107, 0.5239], ["C", "2i", 0.3839, 0.344, 0.1514], ["H", "2i", 0.0644, 0.1625, 0.2381], ["H", "2i", 0.0541, 0.5081, 0.7234], ["H", "2i", 0.1073, 0.9872, 0.1653], ["H", "2i", 0.1528, 0.0247, 0.3431], ["H", "2i", 0.2414, 0.0724, 0.9545], ["H", "2i", 0.1719, 0.877, 0.5418], ["H", "2i", 0.2506, 0.5361, 0.5278], ["H", "2i", 0.2251, 0.7759, 0.6855], ["H", "2i", 0.2863, 0.8871, 0.9123], ["H", "2i", 0.3011, 0.4028, 0.2238], ["H", "2i", 0.3099, 0.4843, 0.9889], ["H", "2i", 0.3762, 0.2272, 0.1694], ["H", "2i", 0.3764, 0.3084, 0.9343], ["H", "2i", 0.3898, 0.0849, 0.5388], ["H", "2i", 0.424, 0.3196, 0.4409], ["H", "2i", 0.4604, 0.0307, 0.8769], ["H", "2i", 0.4171, 0.8994, 0.6426], ["H", "2i", 0.4551, 0.6152, 0.8302], ["O", "2i", 0.049, 0.6564, 0.9348], ["N", "2i", 0.006, 0.7231, 0.1524], ["Cl", "2i", 0.2702, 0.7297, 0.1985]], "relaxed_in": "r²SCAN+rVV10", "starting_structure": "a measured one from the Crystallography Open Database"}, "values": {"r²SCAN_gap_without_the_coupling_eV": 3.63, "r²SCAN_gap_with_the_coupling_eV": 3.63, "valence_top_at": "near k = (−0.21, 0.42, 0.5)", "conduction_bottom_at": "zone-boundary point k = (0, 0.5, −0.5)", "valence_spin_splitting_meV": 0, "valence_spin_splitting_coefficient_α_eV_Å": 0, "conduction_spin_splitting_meV": 0, "conduction_spin_splitting_coefficient_α_eV_Å": 0}, "ground_state": {"method": "r²SCAN+rVV10", "program": "dft", "energy_above_hull_meV_per_atom": 194, "magnetic_order": "none"}, "notes_on_the_results": {"notes": ["Without the coupling, neither edge is a threefold level that lies clear of the other bands, so no split-off energy is given.", "The remaining notes are on the crystal's structure and ground state.", "Its volume ends 7% smaller than in the measured structure from which it began. The calculation leaves out thermal and zero-point expansion."]}, "run_times": {"this_property": ["r²SCAN single point, 2 runs (68 atoms): 26 s (18 k-points) and 32 s (72 k-points) on 16 vCPUs (Intel Xeon).", "r²SCAN single point with band energies, 2 runs (68 atoms, 18 k-points): 18 s (bands at 22 k-points) and 23 s (bands at 86 k-points) on 16 vCPUs.", "r²SCAN+SOC single point with band energies (68 atoms, 18 k-points, with a search for the band edges over many further k-points): 47 s on 16 vCPUs (Intel Xeon).", "Together these used 39 vCPU-minutes."]}}